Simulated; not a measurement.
{"formula": "AgBi2IrO8", "space_group": "Cmmm", "property": "magnetic ground state among collinear orders", "method": {"name": "r²SCAN", "program": "The DFT code, and the DFT code for spin–orbit coupling, in r²SCAN's locally collinear form", "known_error": "On oxides and halides that come out as metals without a U in our tests, it told rightly whether a magnet has a net moment or is an antiferromagnet in 25 of 44, and gave moments to 32 of 38 that have no magnetic order. Its competing phases and elements may have used one too. Put on one zero, their energies agreed within 0.13 meV per atom in nine of ten, but about one magnetic run in fifty ended in another state."}, "notes": ["The moments are spins alone, and a site's is that within a sphere whose radius is about 0.4 of its atom's shortest bond. That holds only a third to three quarters of a 4d or 5d ion's spin.", "A label such as O2 counts that element's sites, in the structure's order.", "The values with spin–orbit coupling rest on a further run, with no atom moved and the spins started along c. All the others leave it out.", "Without a U, r²SCAN can turn an insulating oxide or halide with moments into a metal.", "The magnetic orders were compared without spin–orbit coupling, which is strong on Ir, and can change which is lowest.", "r²SCAN can give a metal moments that are too large, or that the real one lacks, and can choose the wrong order."], "caution": "Some of these results are doubtful; see the notes after them.", "structure": {"cell": {"a": 6.686, "b": 6.83, "c": 6.978}, "sites": [["Ag", "2a", 0, 0, 0], ["Bi", "4l", 0, 0.5, 0.251], ["Ir", "2d", 0, 0, 0.5], ["O", "4g", 0.3037, 0, 0], ["O", "4h", 0.2876, 0, 0.5], ["O", "8n", 0, 0.182, 0.2853]], "relaxed_in": "r²SCAN", "starting_structure": "a calculated one from the Alexandria database"}, "values": {"magnetic_order": "antiferromagnetic", "kind_of_order_is_decided_in_this_method": true, "net_moment_μB_per_formula_unit": 0.0, "site_moments_μB": {"Ir": [0.68, -0.68], "O2": [0.08, -0.08], "O3": [0.11, -0.11]}, "with_spin_orbit": {"sizes_of_spin_moments_μB": {"Ir": 0.61}}, "without_it_on_the_same_k_points": {"sizes_of_spin_moments_μB": {"Ir": 0.7}}, "list_of_orders": [{"order": "the ground state's order (spins opposed in all of the Ir–Ir pairs at 4.77 Å and all at 6.97 Å)", "energy_meV_per_magnetic_atom": -28}, {"order": "spins opposed in all of the Ir–Ir pairs at 4.77 Å and none at 6.97 Å", "energy_meV_per_magnetic_atom": -14.9}, {"order": "spins opposed in half of the Ir–Ir pairs at 4.77 Å and none at 6.97 Å", "energy_meV_per_magnetic_atom": -9.4}, {"order": "spins opposed in half of the Ir–Ir pairs at 4.77 Å and all at 6.97 Å", "energy_meV_per_magnetic_atom": -0.1}, {"order": "parallel spins", "energy_meV_per_magnetic_atom": 0}]}, "ground_state": {"method": "r²SCAN", "program": "The DFT code, and the DFT code for spin–orbit coupling, in r²SCAN's locally collinear form", "energy_above_hull_meV_per_atom": 66}, "notes_on_the_results": {"notes": ["By their coarse meshes of k-points, the list's energies can be several meV off.", "The crystal's relaxation began in space group P2/m with 12 atoms in the primitive cell, and ended within 0.03 Å of the higher symmetry of space group Cmmm.", "Spins are opposed in all of the Ir–Ir pairs at 4.78 Å and in none at 6.69 Å.", "This is the lowest state found from ten collinear starts. The list's distances and energies, per Ir, are from rougher runs with fewer k-points, on the structure relaxed from parallel spins. With the two compared states relaxed and with the full k-points, this state lies 31 meV per Ir below parallel spins. The list leaves out further states, from +6.6 up.", "With spin–orbit coupling, Ir's spin density can point many ways within each atom, and r²SCAN has no unique form for that. The run with it takes the locally collinear form, which follows the spin's direction at each point. The gap and Ir's spin can depend strongly on that choice, and on the code. The projected form, which is the DFT code's default and takes only the spin along one axis, tends to give narrower gaps, and the multicollinear form wider ones. None is known to be the most accurate.", "The integral of the spin density's size, whatever its direction, is 1.61 μB per formula unit with the coupling and 1.83 without it."]}}